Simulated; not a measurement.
{"formula": "CeHICl", "space_group": "P-3m1", "property": "electric field gradients and quadrupole couplings", "method": {"name": "r²SCAN+rVV10", "program": "dft", "known_error": "In our tests on 74 crystals, none a known magnet or with a U, 83 quadrupole couplings lay typically 10% from the measured ones, but small ones can be far off, and in four salts with nearly degenerate d orbitals Fe's Mössbauer splittings were mostly 1.6 to 3 times too large."}, "notes": ["The gradients are for atoms at rest. Vzz is the tensor's principal value of largest size. A coupling is the size of eQVzz/h, for the isotope's tabulated quadrupole moment Q (Stone, IAEA, INDC(NDS)-0833, 2021).", "Spin–orbit coupling is left out, which can move the gradients at and beside Ce and I. In our tests it moved some heavy elements' by next to nothing, and Bi's in Bi₂Se₃ by over half.", "The gradients are those of the magnetic state, whose order, uneven filling of the orbitals or slight distortion can give a site a gradient or an asymmetry that the structure's symmetry forbids. Where it makes a site's atoms differ, the largest is given. An NQR line leaves out the hyperfine field of that order, which would split it.", "Our tests had no ²H.", "The remaining notes are on the crystal's structure and ground state.", "r²SCAN leaves the 4f electron of trivalent Ce at the Fermi level, which can make an insulator a metal. A partly filled 4f shell has several states in r²SCAN, and a calculation can end in one that is up to 0.1 eV per atom above the lowest.", "Beside the open 4f shell of trivalent Ce, Eu or Yb, the gap in r²SCAN+rVV10 usually opens at the 4f levels, and was 4 to 8 times too narrow in our tests on five oxides.", "With spin–orbit coupling a gap in r²SCAN+rVV10 is usually too narrow, so it needn't be nearer the real one than the gap without.", "r²SCAN+rVV10 can choose the wrong magnetic order, or give one to a crystal that really has none."], "caution": "The crystal's structure or ground state is in some doubt; see the notes after the results.", "structure": {"cell": {"a": 4.076, "c": 14.132}, "sites": [["Ce", "2c", 0, 0, 0.2208], ["H", "2d", "1/3", "2/3", 0.2251], ["I", "2d", "1/3", "2/3", 0.6224], ["Cl", "2d", "1/3", "2/3", 0.8996]], "relaxed_in": "r²SCAN+rVV10", "starting_structure": "a calculated one from the Open Quantum Materials Database"}, "values": {"sites": {"Ce": {"Vzz_1e21_V_per_m2": null}, "H": {"Vzz_1e21_V_per_m2": -0.39, "asymmetry": 0.0, "isotope": "2H", "quadrupole_coupling_size_MHz": 0.027, "highest_NQR_line_MHz": 0.02}, "I": {"Vzz_1e21_V_per_m2": 6.46, "asymmetry": 0.0, "isotope": "127I", "quadrupole_coupling_size_MHz": 108, "highest_NQR_line_MHz": 32.3}, "Cl": {"Vzz_1e21_V_per_m2": -0.27, "asymmetry": 0.0, "Vzz_axis": "along c", "isotope": "35Cl", "quadrupole_coupling_size_MHz": 0.534, "highest_NQR_line_MHz": 0.267}}}, "ground_state": {"method": "r²SCAN+rVV10", "program": "dft", "energy_above_hull_meV_per_atom": 9, "magnetic_order": "ferromagnetic", "kind_of_order_is_decided_in_this_method": false}, "notes_on_the_results": {"notes": ["In 10²¹ V/m², Vzz comes out as +6.29 (asymmetry 0.00) at Ce. That isn't given as a value, since the f shell may be partly filled, and this calculation can't be relied on for which of its orbitals are filled.", "By Löwdin's projections, Cl's p orbital along the axis of Vzz holds 1.81 electrons, and the two across it 1.80 each on average. These counts move charge from anions to cations, so they compare only between sites with like neighbours, and to about 0.03 electron. In our tests an imbalance of under 0.2 electron followed the gradient poorly.", "The remaining notes are on the crystal's structure and ground state.", "The magnetic order is undecided, since the lowest states are too close to rank with confidence.", "The magnetic order is in doubt, since the runs that ranked the orders may have filled the orbitals differently."]}, "run_times": {"this_property": ["r²SCAN+rVV10 single point with electric field gradients (8 atoms, 225 k-points, spin-polarised): 80 s on 4 vCPUs (AMD EPYC).", "r²SCAN+rVV10 single point (8 atoms, 225 k-points, spin-polarised): 78 s on 4 vCPUs (AMD EPYC).", "Together these used 11 vCPU-minutes."]}}